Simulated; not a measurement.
{"formula": "Co3Pt", "space_group": "P6_3/mmc", "property": "shifts of the vibrations at Γ with pressure", "method": {"name": "harmonic modes at Γ, from force constants by displacements in r²SCAN, in cells with 2% less and more volume, with the shape and atoms relaxed, in the same magnetic order", "program": "The DFT code, with our own scripts for the modes and their slopes", "known_error": "In our only test on a metal, Sb, the slope was nearly twice the measured one, while in 14 insulators without moments, half of 62 measured slopes, all under 10 cm⁻¹ per GPa, were met within 0.4."}, "notes": ["A Grüneisen parameter is −d ln ν/d ln V, and a slope is that times the frequency over the bulk modulus, both at zero pressure and 0 K.", "In our tests, two codes' Grüneisen parameters differed by up to 0.15 for lines above 170 cm⁻¹, and mostly by up to 0.4 for those from 90 to 150, and none under 90 was compared. For a line near 90 cm⁻¹ that pressure softens fast, they were −5.9 and −4.4.", "In our tests on 20 non-magnetic metals in r²SCAN, 1.5 times the k-points along each axis changed the highest line's Grüneisen parameter by 3% or less in 18, and by 10 and 14% in the other two.", "The k-points can move a metal's low modes far: in our tests a denser mesh raised one by half in one metal, and made a large imaginary one real in another.", "The values leave out spin–orbit coupling.", "The remaining notes are on the crystal's structure and ground state.", "r²SCAN can give a metal moments that are too large, or that the real one lacks, and can choose the wrong order."], "caution": "Some of these results are doubtful; see the notes after them.", "structure": {"cell": {"a": 5.194, "c": 4.108}, "sites": [["Co", "6h", 0.8433, 0.6866, 0.25], ["Pt", "2c", "1/3", "2/3", 0.25]], "relaxed_in": "r²SCAN", "starting_structure": "a calculated one from the Materials Project"}, "values": {"highest_mode_slope_cm-1_per_GPa": 2.7, "highest_mode_gruneisen_parameter": 2.36, "least_gruneisen_parameter_of_modes_from_50_cm-1": 1.1, "modes": [{"frequency_cm-1": 93, "symmetry": "E2g", "allowed_in": "Raman", "gruneisen_parameter": 1.1, "slope_cm-1_per_GPa": 0.5, "kinetic_energy_and_motion": "Pt 72%, Co 28%"}, {"frequency_cm-1": 96, "symmetry": "B1g", "allowed_in": "neither Raman nor infrared", "gruneisen_parameter": 2.9, "slope_cm-1_per_GPa": 1.2, "kinetic_energy_and_motion": "Pt 85%, Co 15%"}, {"frequency_cm-1": 164, "symmetry": "E2g", "allowed_in": "Raman", "gruneisen_parameter": 1.9, "slope_cm-1_per_GPa": 1.4, "kinetic_energy_and_motion": "Co 89%"}, {"frequency_cm-1": 175, "symmetry": "A2u", "allowed_in": "infrared", "gruneisen_parameter": 2.37, "slope_cm-1_per_GPa": 1.8, "kinetic_energy_and_motion": "Co 52%, Pt 48%"}, {"frequency_cm-1": 178, "symmetry": "E1u", "allowed_in": "infrared", "gruneisen_parameter": 2.22, "slope_cm-1_per_GPa": 1.7, "kinetic_energy_and_motion": "Co 68%, Pt 32%"}, {"frequency_cm-1": 182, "symmetry": "A2g", "allowed_in": "neither Raman nor infrared", "gruneisen_parameter": 2.06, "slope_cm-1_per_GPa": 1.6, "kinetic_energy_and_motion": "Co 100%"}, {"frequency_cm-1": 188, "symmetry": "E1g", "allowed_in": "Raman", "gruneisen_parameter": 2.55, "slope_cm-1_per_GPa": 2.1, "kinetic_energy_and_motion": "Co 100%"}, {"frequency_cm-1": 231, "symmetry": "B2u", "allowed_in": "neither Raman nor infrared", "gruneisen_parameter": 1.91, "slope_cm-1_per_GPa": 1.9, "kinetic_energy_and_motion": "Co 100%"}, {"frequency_cm-1": 231, "symmetry": "B1u", "allowed_in": "neither Raman nor infrared", "gruneisen_parameter": 2.49, "slope_cm-1_per_GPa": 2.5, "kinetic_energy_and_motion": "Co 100%"}, {"frequency_cm-1": 240, "symmetry": "E2u", "allowed_in": "neither Raman nor infrared", "gruneisen_parameter": 2.24, "slope_cm-1_per_GPa": 2.3, "kinetic_energy_and_motion": "Co 100%"}, {"frequency_cm-1": 243, "symmetry": "E1u", "allowed_in": "infrared", "gruneisen_parameter": 2.31, "slope_cm-1_per_GPa": 2.5, "kinetic_energy_and_motion": "Co 85%, Pt 15%"}, {"frequency_cm-1": 245, "symmetry": "A1g", "allowed_in": "Raman", "gruneisen_parameter": 2.06, "slope_cm-1_per_GPa": 2.2, "kinetic_energy_and_motion": "Co 100%"}, {"frequency_cm-1": 246, "symmetry": "B1g", "allowed_in": "neither Raman nor infrared", "gruneisen_parameter": 3.19, "slope_cm-1_per_GPa": 3.4, "kinetic_energy_and_motion": "Co 85%, Pt 15%"}, {"frequency_cm-1": 264, "symmetry": "E2g", "allowed_in": "Raman", "gruneisen_parameter": 2.36, "slope_cm-1_per_GPa": 2.7, "kinetic_energy_and_motion": "Co 83%, Pt 17%"}], "bulk_modulus_GPa": 229, "percent_change_of_axes_for_1_percent_of_volume": {"a": 0.35, "c": 0.31}}, "ground_state": {"method": "r²SCAN", "program": "dft", "energy_above_hull_meV_per_atom": 0, "magnetic_order": "ferromagnetic"}, "notes_on_the_results": {"notes": ["If it's really a metal, free electrons largely hide the infrared lines.", "A separate calculation of its harmonic spectrum, by frozen waves, found no imaginary mode at its own wavevectors."]}, "run_times": {"this_property": ["r²SCAN relaxation in a fixed cell, 5 runs (8 atoms, 1,200 k-points, spin-polarised): from 12 s (1 step) to 24 s (3 steps) on 16 vCPUs (AMD EPYC), summing to 90 s.", "r²SCAN finite-difference Γ-point phonons with their ground state, 3 runs (8 atoms, 1,200 k-points, spin-polarised): 4.3 to 7.0 min each on 16 vCPUs, summing to 18 min.", "Together these used 5.1 vCPU-hours."]}}